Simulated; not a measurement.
{"formula": "Si(NH3)2F4·2NH3", "space_group": "Cmce", "property": "Bader charges", "method": {"name": "r²SCAN+rVV10, with Bader's analysis of the density", "program": "our DFT code", "known_error": "In our tests on over 100 crystals, our DFT code's and VASP's mean charges of an element differed by 0.01 e in the median, and by about 0.3 e at most, in perchlorates, where our DFT code's match a calculation with all the electrons."}, "notes": ["Sites are numbered by element in the order of the structure's list, and are given only where an element's atoms differ by 0.05 e or more.", "A Bader charge is not an oxidation state: in a salt it's usually smaller, and in an alloy it also counts how the atoms share the space.", "Our own script averages the atoms' charges, and gives any maximum of the density on a bond between two like atoms of a non-metal or metalloid to those atoms.", "The remaining notes are on the crystal's structure and ground state.", "In a crystal of molecules, the gap in r²SCAN+rVV10 was typically 35 to 45% narrower than by G₀W₀ in our tests."], "values": {"mean_charges_e": {"Si": 3.36, "N": -1.29, "H": 0.44, "F": -0.88}, "charges_of_unlike_sites_e": {"N1": -1.17, "N2": -1.41, "H1": 0.5, "H2": 0.42, "H3": 0.41, "H4": 0.46}, "mean_basin_volumes_Å3": {"Si": 2.5, "N": 17.3, "H": 3.3, "F": 15.0}}, "structure": {"cell": {"a": 6.957, "b": 8.023, "c": 12.805}, "sites": [["Si", "4a", 0, 0, 0], ["N", "8f", 0, 0.1062, 0.3049], ["N", "8f", 0, 0.1885, 0.0876], ["H", "8f", 0, 0.1536, 0.167], ["H", "8f", 0, 0.2168, 0.3435], ["H", "16g", 0.1171, 0.0423, 0.3304], ["H", "16g", 0.1177, 0.2379, 0.5757], ["F", "16g", 0.172, 0.087, 0.9238]], "relaxed_in": "r²SCAN+rVV10", "starting_structure": "a calculated one from the Materials Project"}, "ground_state": {"method": "r²SCAN+rVV10", "program": "our DFT code", "energy_above_hull_meV_per_atom": 0, "magnetic_order": "none"}, "notes_on_the_results": {"notes": ["The basins leave out 4% of the cell, where the density is under 0.001 electrons per bohr³."]}, "run_times": {"this_property": ["Our DFT code, r²SCAN+rVV10 single point with Bader charges (42 atoms, 147 k-points): 11 s on 16 vCPUs (AMD EPYC)."]}}